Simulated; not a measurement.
{"material": "amorphous SiO₂/largely crystalline HfO₂ with an oxide layer of 75% Nb and 25% Sn", "family": "dipole layers between amorphous silica and largely crystalline hafnia", "design": {"dopant": "Nb", "codopant": "Sn", "share": 25}, "added_cations_1e14_per_cm2": {"Nb": 5.44, "Sn": 1.81}, "method": "Learned potentials made this structure. NEP89 quenched the two films, and PET-MAD relaxed them, and then, with every mass set to 25 u, melted the middle of the stack at 5000 K, held it at 3200 K for 4.5 ps, cooled it to 1400 K in 9 ps and then to 100 K, and relaxed it. r²SCAN at 500 eV (PAW, Γ point, dipole correction) then relaxed it for up to 12 steps, towards 0.12 eV/Å. Atoms tagged 0 stayed where the potentials put them, and those tagged 2 moved as one body. The undoped stacks' and crystalline oxides' values were calculated beforehand in the DFT code, with the same PAW files. A threshold shift is the vacuum step of a blank, which is the same stack with a layer of HfO₂, less this stack's.", "check_against_measurements": "This method missed its check: for six elements, differences between mean shifts were 0.32 V off, where 0.25 was allowed and predicting no change gives 0.44. That supports a large change's direction, and not its size. The other quantities are unchecked. No measured shift was compared for Nb. No measured shift was compared for Sn.", "limits": "There is no silicon channel, gate metal or fixed charge, and the layer was put at the interface by hand. The potentials have no explicit long-range electrostatics. PET-MAD's energies favour large dipoles more than r²SCAN's do, so it probably exaggerates differences between layers. The slab's free faces can set its gap. The melt's height is fixed by an assumed volume for each oxide, which the added thickness mostly repeats.", "note": "This is one small glass. Its step scatters from glass to glass by 0.6 to 1.2 V, depending on the layer, so only the mean of many is a prediction. A state's shares are as the DFT code divides it among the atoms, and another division would give other shares.", "zero_of_the_shifts": "The blank only adds HfO₂ to HfO₂, which should shift nothing, yet its vacuum step lies 0.26 ± 0.05 V from that of the stack with no layer, for an unknown cause. So the zero of these shifts is unsure by about that much, and those from the blank were mostly more negative than the measured ones. This layer's mean shift is negative from the blank and positive from the stack with no layer, so the calculation doesn't show which way it moves a threshold.", "threshold_shift_of_all_cells_V": {"mean": -0.261, "standard_error": 0.077, "cells": 123, "mean_from_the_stack_with_no_layer": 0.012}, "r2SCAN": {"vacuum_step_hafnia_less_silica_eV": -1.706, "slab_gap_eV": 3.552, "highest_filled_state_shares": {"Si": 0.0, "O": 0.95, "Hf": 0.04, "Nb": 0.0, "Sn": 0.0}, "lowest_empty_state_shares": {"Si": 0.01, "O": 0.37, "Hf": 0.05, "Nb": 0.55, "Sn": 0.02}, "threshold_shift_V": 0.333, "largest_force_left_eV_per_angstrom": 0.085, "dopants": {"Nb": {"effective_coordination_number": 4.57, "oxygen_bond_angstrom": 1.909, "share_of_its_oxygens_on_Si": 0.28, "share_of_its_oxygens_on_Hf": 0.52}, "Sn": {"effective_coordination_number": 5.28, "oxygen_bond_angstrom": 2.04, "share_of_its_oxygens_on_Si": 0.0, "share_of_its_oxygens_on_Hf": 0.78}}, "Si_O_Si_bridges": 42, "oxygens_on_one_Si": 12, "O_O_bonds": 0}, "structure_from_the_learned_potentials": {"cell_angstrom": [10.5, 10.5, 30.0], "elements": "Si Si Si O Si O Si O O O O Si Si Si Si O O Si O Si Si O O Si O Si O O Si O O Si O Si O Si Si O Si Si Si O O O O O O O O Si O O O O Si O O O O O O O O O O O O O O O O O O Hf Hf O O O O O O O O O Hf O O O O O O O O Hf O O O Hf O Hf O O Hf O Hf Hf Hf O O O Hf O O Hf Hf O O Hf O O Hf Hf O O O Hf Hf O O Hf Hf O Hf O O O O Hf Hf O O Hf O O O O Nb O O O O O Nb Nb Nb O O Sn Nb O O O O Nb O O O Sn O O O", "tags": "101111000111011101011101101001101000010001110000010101001001000001010111211112112111222122212111221211221122222222112222112121111211212112121221111111111111111111111111111", "positions_angstrom": [[3.421, 5.883, 11.298], [4.583, 10.281, 6.34], [6.088, 6.833, 11.488], [0.709, 0.896, 11.02], [5.963, 8.698, 13.481], [5.226, 2.484, 11.798], [7.96, 3.932, 8.726], [3.571, 0.845, 5.582], [2.392, 4.998, 7.844], [0.824, 6.819, 14.184], [5.961, 6.86, 9.892], [8.638, 5.404, 11.334], [2.43, 1.911, 6.099], [2.262, 1.228, 11.206], [4.302, 3.087, 10.603], [3.104, 0.486, 10.024], [4.439, 0.126, 7.943], [0.819, 5.52, 13.171], [9.932, 1.533, 7.598], [8.962, 3.251, 15.429], [9.92, 10.444, 10.939], [4.306, 4.667, 10.659], [4.771, 2.489, 9.12], [1.25, 3.933, 15.748], [2.699, 2.76, 10.858], [3.667, 1.329, 8.744], [3.093, 6.665, 9.926], [2.744, 3.464, 5.671], [8.448, 7.494, 6.897], [7.186, 5.731, 12.044], [2.675, 0.894, 12.715], [3.612, 7.319, 6.627], [2.01, 5.725, 12.085], [7.721, 10.218, 6.158], [0.664, 5.128, 5.978], [2.115, 6.365, 8.675], [6.062, 6.389, 8.365], [6.064, 5.319, 16.992], [2.249, 4.91, 6.219], [8.604, 1.15, 8.452], [9.87, 1.815, 5.994], [1.067, 4.266, 14.176], [10.306, 8.96, 10.38], [8.37, 4.138, 10.32], [9.361, 3.34, 5.657], [0.924, 1.578, 5.53], [7.606, 2.42, 8.267], [9.434, 7.773, 8.174], [8.337, 8.736, 5.856], [9.987, 7.538, 9.64], [4.711, 6.505, 7.505], [6.502, 8.315, 11.999], [7.852, 10.403, 7.771], [9.232, 10.42, 12.418], [9.651, 4.77, 6.4], [9.295, 4.494, 7.973], [0.678, 6.479, 9.401], [6.132, 10.405, 5.813], [3.072, 6.178, 5.571], [8.753, 2.059, 14.32], [4.128, 8.732, 6.041], [7.008, 7.414, 7.59], [8.808, 6.131, 6.066], [6.715, 4.896, 8.355], [2.352, 7.602, 7.636], [10.441, 3.006, 16.108], [8.712, 0.802, 5.415], [7.843, 0.164, 16.324], [2.51, 1.845, 7.726], [8.899, 0.734, 9.966], [4.598, 6.624, 12.138], [9.905, 5.251, 12.357], [8.612, 1.645, 24.512], [3.325, 6.994, 20.442], [0.476, 1.973, 19.316], [4.344, 1.523, 20.891], [8.022, 7.172, 16.454], [8.581, 3.396, 22.557], [4.254, 5.05, 20.779], [4.216, 3.47, 18.56], [0.927, 8.631, 24.585], [4.637, 8.548, 20.987], [8.717, 4.781, 15.036], [1.743, 1.756, 20.938], [4.736, 5.133, 23.042], [8.615, 8.637, 24.521], [8.579, 10.384, 22.565], [1.57, 9.504, 14.754], [5.856, 3.386, 22.745], [3.366, 1.638, 24.524], [8.584, 6.895, 22.556], [3.506, 10.457, 16.431], [0.611, 6.889, 22.756], [3.284, 3.166, 20.402], [6.17, 4.176, 14.366], [9.658, 5.189, 20.97], [3.367, 8.628, 24.512], [7.325, 6.886, 24.138], [4.069, 9.97, 18.946], [9.991, 5.141, 23.043], [4.37, 1.679, 14.883], [1.595, 3.762, 19.432], [7.32, 3.391, 24.138], [3.332, 6.867, 22.564], [8.503, 6.941, 20.473], [2.772, 0.052, 20.471], [9.992, 8.636, 23.054], [3.326, 10.39, 22.567], [3.327, 3.377, 22.558], [3.365, 5.124, 24.518], [9.992, 1.639, 23.05], [0.925, 1.639, 24.58], [0.922, 5.139, 24.576], [7.323, 10.388, 24.146], [5.555, 4.956, 18.802], [9.891, 8.532, 20.92], [0.604, 3.389, 22.759], [2.076, 10.384, 24.155], [6.176, 8.634, 24.569], [0.605, 10.386, 22.772], [0.451, 5.178, 18.586], [8.389, 3.677, 20.437], [6.17, 5.137, 24.567], [10.488, 8.319, 16.858], [8.612, 5.145, 24.508], [6.966, 5.779, 15.318], [8.872, 10.314, 20.282], [6.928, 3.142, 19.102], [9.525, 1.782, 20.895], [2.075, 6.88, 24.148], [0.586, 8.369, 19.032], [2.105, 8.653, 20.514], [4.735, 1.638, 23.047], [5.524, 1.484, 17.424], [6.173, 1.644, 24.571], [9.659, 3.634, 18.894], [7.378, 8.612, 20.618], [4.743, 8.632, 23.045], [3.304, 10.485, 14.328], [5.851, 10.388, 22.761], [9.677, 6.725, 18.849], [2.076, 3.385, 24.146], [5.857, 6.883, 22.747], [8.928, 9.116, 18.59], [6.731, 10.134, 13.805], [3.562, 4.121, 13.475], [8.466, 0.167, 14.139], [6.093, 8.798, 17.676], [8.878, 6.774, 10.51], [2.135, 8.339, 17.69], [4.461, 6.836, 18.766], [6.293, 7.478, 14.467], [7.388, 1.652, 17.856], [1.489, 7.908, 15.632], [3.696, 1.77, 17.125], [9.131, 1.191, 18.523], [1.153, 5.271, 16.7], [4.105, 8.529, 17.366], [4.896, 3.069, 13.638], [7.023, 0.488, 19.625], [0.591, 10.404, 19.534], [4.431, 9.167, 13.54], [9.261, 9.199, 14.867], [8.57, 8.847, 16.748], [1.601, 6.463, 19.565], [7.156, 5.441, 20.113], [3.364, 7.634, 15.691], [5.866, 9.381, 19.61], [2.465, 1.458, 18.524], [2.535, 3.029, 16.193], [7.866, 2.901, 16.576]]}, "structure_after_r2SCAN": {"cell_angstrom": [10.5, 10.5, 30.0], "elements": "Si Si Si O Si O Si O O O O Si Si Si Si O O Si O Si Si O O Si O Si O O Si O O Si O Si O Si Si O Si Si Si O O O O O O O O Si O O O O Si O O O O O O O O O O O O O O O O O O Hf Hf O O O O O O O O O Hf O O O O O O O O Hf O O O Hf O Hf O O Hf O Hf Hf Hf O O O Hf O O Hf Hf O O Hf O O Hf Hf O O O Hf Hf O O Hf Hf O Hf O O O O Hf Hf O O Hf O O O O Nb O O O O O Nb Nb Nb O O Sn Nb O O O O Nb O O O Sn O O O", "tags": "101111000111011101011101101001101000010001110000010101001001000001010111211112112111222122212111221211221122222222112222112121111211212112121221111111111111111111111111111", "positions_angstrom": [[3.455, 5.83, 11.268], [4.583, 10.281, 6.34], [6.114, 6.778, 11.486], [0.722, 0.887, 11.034], [6.057, 8.584, 13.518], [5.244, 2.433, 11.796], [7.96, 3.932, 8.726], [3.571, 0.845, 5.582], [2.392, 4.998, 7.844], [0.9, 6.608, 14.126], [5.978, 6.848, 9.896], [8.665, 5.351, 11.327], [2.43, 1.911, 6.099], [2.28, 1.192, 11.226], [4.32, 3.053, 10.616], [3.106, 0.484, 10.019], [4.439, 0.126, 7.943], [0.868, 5.322, 13.116], [9.932, 1.533, 7.598], [9.086, 3.081, 15.458], [9.942, 10.428, 10.911], [4.354, 4.632, 10.634], [4.771, 2.489, 9.12], [1.375, 3.79, 15.68], [2.728, 2.735, 10.937], [3.667, 1.329, 8.744], [3.101, 6.645, 9.927], [2.744, 3.464, 5.671], [8.448, 7.494, 6.897], [7.21, 5.67, 12.042], [2.711, 0.778, 12.71], [3.612, 7.319, 6.627], [2.068, 5.526, 12.04], [7.721, 10.218, 6.158], [0.664, 5.128, 5.978], [2.115, 6.365, 8.675], [6.062, 6.389, 8.365], [6.138, 5.048, 16.898], [2.249, 4.91, 6.219], [8.604, 1.15, 8.452], [9.87, 1.815, 5.994], [1.12, 4.04, 14.098], [10.332, 8.953, 10.346], [8.377, 4.101, 10.312], [9.361, 3.34, 5.657], [0.924, 1.578, 5.53], [7.606, 2.42, 8.267], [9.434, 7.773, 8.174], [8.337, 8.736, 5.856], [9.99, 7.524, 9.636], [4.711, 6.505, 7.505], [6.564, 8.237, 12.022], [7.852, 10.403, 7.771], [9.267, 10.321, 12.391], [9.651, 4.77, 6.4], [9.295, 4.494, 7.973], [0.684, 6.47, 9.4], [6.132, 10.405, 5.813], [3.072, 6.178, 5.571], [8.973, 1.867, 14.366], [4.128, 8.732, 6.041], [7.008, 7.414, 7.59], [8.808, 6.131, 6.066], [6.715, 4.896, 8.355], [2.352, 7.602, 7.636], [10.563, 2.92, 16.177], [8.712, 0.802, 5.415], [7.975, -0.052, 16.308], [2.51, 1.845, 7.726], [8.91, 0.732, 9.966], [4.618, 6.575, 12.126], [9.937, 5.119, 12.326], [8.636, 1.366, 24.435], [3.404, 6.713, 20.352], [0.552, 1.713, 19.218], [4.393, 1.248, 20.809], [8.108, 6.899, 16.457], [8.606, 3.117, 22.48], [4.315, 4.766, 20.694], [4.302, 3.178, 18.464], [0.951, 8.352, 24.508], [4.716, 8.257, 20.912], [8.83, 4.604, 15.045], [1.806, 1.51, 20.844], [4.76, 4.854, 22.964], [8.639, 8.358, 24.444], [8.603, 10.105, 22.488], [1.677, 9.256, 14.746], [5.88, 3.107, 22.668], [3.39, 1.358, 24.446], [8.608, 6.616, 22.479], [3.619, 10.243, 16.384], [0.636, 6.61, 22.679], [3.342, 2.892, 20.32], [6.388, 3.902, 14.313], [9.697, 4.92, 20.908], [3.391, 8.349, 24.435], [7.35, 6.607, 24.061], [4.129, 9.707, 18.899], [10.016, 4.862, 22.966], [4.419, 1.537, 14.875], [1.685, 3.502, 19.298], [7.344, 3.112, 24.061], [3.356, 6.588, 22.486], [8.569, 6.664, 20.395], [2.804, -0.227, 20.399], [10.016, 8.357, 22.977], [3.35, 10.111, 22.49], [3.351, 3.098, 22.481], [3.389, 4.845, 24.441], [10.016, 1.36, 22.973], [0.949, 1.36, 24.503], [0.946, 4.86, 24.498], [7.347, 10.109, 24.069], [5.647, 4.683, 18.715], [9.954, 8.26, 20.842], [0.628, 3.11, 22.682], [2.1, 10.105, 24.078], [6.2, 8.355, 24.492], [0.629, 10.107, 22.695], [0.539, 4.914, 18.46], [8.451, 3.396, 20.35], [6.195, 4.858, 24.49], [10.575, 8.02, 16.787], [8.636, 4.866, 24.431], [7.057, 5.579, 15.259], [8.951, 10.052, 20.202], [6.991, 2.883, 19.037], [9.598, 1.514, 20.83], [2.099, 6.602, 24.071], [0.671, 8.092, 18.959], [2.177, 8.362, 20.443], [4.759, 1.359, 22.97], [5.62, 1.213, 17.35], [6.197, 1.365, 24.494], [9.734, 3.392, 18.835], [7.455, 8.355, 20.514], [4.767, 8.353, 22.968], [3.343, 10.336, 14.312], [5.875, 10.108, 22.684], [9.767, 6.449, 18.786], [2.1, 3.106, 24.069], [5.882, 6.604, 22.67], [9.042, 8.873, 18.505], [6.822, 10.018, 13.849], [3.728, 4.129, 13.644], [8.58, 0.003, 14.136], [6.17, 8.576, 17.62], [8.914, 6.742, 10.538], [2.224, 8.12, 17.615], [4.55, 6.568, 18.685], [6.403, 7.343, 14.477], [7.473, 1.355, 17.762], [1.608, 7.633, 15.589], [3.791, 1.593, 17.067], [9.227, 0.934, 18.47], [1.321, 5.16, 16.592], [4.193, 8.311, 17.298], [4.969, 2.95, 13.652], [7.108, 0.239, 19.554], [0.697, 10.135, 19.469], [4.52, 9.037, 13.589], [9.342, 8.98, 14.805], [8.686, 8.574, 16.671], [1.69, 6.187, 19.454], [7.22, 5.192, 20.007], [3.476, 7.352, 15.656], [5.928, 9.143, 19.556], [2.522, 1.204, 18.41], [2.623, 2.856, 16.136], [7.974, 2.687, 16.573]]}, "run_times": ["melt and quench of 2 cells with the learned potential PET-MAD, 64 runs (171 atoms): 3,361 to 6,929 s each on 4 vCPUs (AMD EPYC, Intel Xeon).", "r²SCAN relaxation, 128 runs (171 atoms): 155 to 892 s each on 16 vCPUs (AMD EPYC, Intel Xeon).", "HSE06 single point, 4 runs (171 atoms): 633 to 824 s each on 16 vCPUs (AMD EPYC, Intel Xeon)."]}